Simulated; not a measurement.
{"formula": "Sr3CaRu2O9", "space_group": "P2_1/c", "property": "magnetic ordering temperature, exchange couplings and magnons", "method": {"name": "r²SCAN linear response, with a classical Monte Carlo", "program": "The DFT code and UppASD 6.0.2"}, "notes": ["The spins are turned slightly, with all the electrons free to relax, and the energy is mapped on E = −Σ J e·e over pairs of unit vectors, so a positive J favours parallel spins.", "The magnons are from linear spin-wave theory without anisotropy.", "The Curie–Weiss temperature is much rougher than an ordering temperature, and can have the wrong sign where couplings compete.", "A coupling's neighbours are the number of such pairs that an atom of its first site has, on average.", "With the same couplings, quantum spins S would have mean-field and Curie–Weiss temperatures (S + 1)/S times as large as these classical ones.", "An element's sites are numbered as they come in the structure.", "The remaining notes are on the crystal's structure and ground state.", "r²SCAN can choose the wrong magnetic order, or give one to a crystal that really has none."], "caution": "The crystal's structure or ground state is in some doubt; see the notes after the results.", "structure": {"cell": {"a": 14.018, "b": 5.702, "c": 9.85, "beta": 89.99}, "sites": [["Sr", "4e", 0.0834, 0.0298, 0.6669], ["Sr", "4e", 0.2517, 0.5323, 0.4943], ["Sr", "4e", 0.4124, 0.0297, 0.3326], ["Ca", "2a", 0, 0, 0], ["Ca", "2b", 0.5, 0, 0], ["Ru", "4e", 0.169, 0.5017, 0.8299], ["Ru", "4e", 0.3303, 0.0029, 0.6632], ["O", "4e", 0.0714, 0.1969, 0.3972], ["O", "4e", 0.094, 0.7332, 0.3744], ["O", "4e", 0.115, 0.0132, 0.1554], ["O", "4e", 0.2281, 0.5112, 0.0188], ["O", "4e", 0.25, 0.218, 0.7816], ["O", "4e", 0.2719, 0.719, 0.7591], ["O", "4e", 0.3833, 0.2331, 0.0765], ["O", "4e", 0.4053, 0.6992, 0.0547], ["O", "4e", 0.4276, 0.011, 0.797]], "relaxed_in": "r²SCAN", "starting_structure": "a measured one from the Crystallography Open Database"}, "values": {"neel_temperature_K": 143, "mean_field_temperature_K": 277, "curie_weiss_temperature_K": -435, "model_keeps_the_order": true, "magnon_bandwidth_meV": 47, "fastest_magnon_speed_km_per_s": 25, "slowest_magnon_speed_km_per_s": 13, "mean_spins_with_what_they_induce_μB": {"Ru1": 2.79, "Ru2": 2.79}, "chief_couplings": [{"pair": "Ru1–Ru2", "distance_Å": 3.99, "neighbours": 3, "spins": "opposed", "J_meV": -26.3}, {"pair": "Ru2–Ru2", "distance_Å": 5.67, "neighbours": 2, "spins": "parallel", "J_meV": -3.9}, {"pair": "Ru2–Ru2", "distance_Å": 5.7, "neighbours": 4, "spins": "parallel", "J_meV": -3.6}, {"pair": "Ru2–Ru2", "distance_Å": 5.74, "neighbours": 1, "spins": "opposed", "J_meV": -3.9}, {"pair": "Ru2–Ru2", "distance_Å": 5.8, "neighbours": 2, "spins": "opposed", "J_meV": -4.1}, {"pair": "Ru1–Ru1", "distance_Å": 5.7, "neighbours": 4, "spins": "parallel", "J_meV": -3.4}, {"pair": "Ru1–Ru1", "distance_Å": 5.75, "neighbours": 2, "spins": "opposed", "J_meV": -4.8}]}, "ground_state": {"method": "r²SCAN", "program": "dft", "energy_above_hull_meV_per_atom": 0, "magnetic_order": "antiferromagnetic"}, "notes_on_the_results": {"notes": ["In this calculation it is an insulator. The moments on O1 (0.18 μB), O2 (0.17 μB), O3 (0.18 μB), O7 (0.18 μB), O8 (0.18 μB) and O9 (0.18 μB) count as induced, and not as spins. Induced moments are by Hirshfeld's partitioning.", "All of one atom's couplings add up to: Ru1 +72.9, Ru2 +70.2 meV. In such a sum each counts as positive where it favours this order. The model fades them out between 7 and 14 Å, and each sum is of the faded ones, though the chief couplings are given whole. In the model, parallel spins lie 92 meV per spin above this order, with the structure held.", "In the model this order is stable against every small turn, so no spiral, canting or other order lies lower.", "The response is on a k-mesh of 30 points, with a smearing of 0.05 eV.", "Moments on 4d and 5d elements, here Ru, often shrink when they're turned far, which this model leaves out.", "The remaining notes are on the crystal's structure and ground state.", "Without a U, the gap in r²SCAN of a compound with moments on an open d shell can be several times too narrow.", "The ground state leaves out spin–orbit coupling, which is strong on Ru, and can change or remove the moments, and with them the order and any gap."]}, "run_times": {"this_property": ["r²SCAN single point (60 atoms, 24 k-points, spin-polarised, light settings): 55 s on 16 vCPUs (AMD EPYC).", "r²SCAN single point with exchange couplings (60 atoms, 30 k-points, spin-polarised): 24 min on 16 vCPUs (Intel Xeon).", "UppASD, classical Heisenberg Monte Carlo temperature scan with the model's ground state and spin waves (8 spins and 460 couplings per cell, supercells of some thousands of spins): 95 s on 2 vCPUs (AMD EPYC).", "Together these used 6.6 vCPU-hours."]}}